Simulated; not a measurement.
{"formula": "CdSnAsP", "space_group": "I2_12_12_1", "property": "point defect", "of": {"defect": "Al on Sn's site"}, "method": {"name": "HSE06 supercell at one k-point, with the atoms held where r²SCAN+rVV10 left them after a search in PBEsol, and corrected for its size", "program": "VASP 6.6.1, with our DFT code for the band gap and the permittivities, and pydefect 0.10.1 for the correction", "known_error": "Only two deep acceptors' levels were checked, which were 0.06 and 0.13 eV deeper than measured."}, "notes": ["Charges from +1 to −1 were calculated, in a supercell of 48 atoms whose images lie 11.2 Å apart. There, at one mean-value k-point, away from Γ, VASP relaxed eight defect structures with PBEsol, and then, with r²SCAN+rVV10, the best at each charge that the defect held. A relaxation stops, often at its first step in the second functional, once it is predicted to gain under 4 meV more in the first or 8 meV in the second, and that gain is counted. One that runs out of steps may have up to 50 meV left. The size correction (after Kumagai and Oba) uses a static permittivity of 13.5 to 14.3 by axis, from our DFT code's perturbation theory with r²SCAN. That functional gives this crystal a direct gap of only 0.42 eV, so the permittivity is a rough one, from a coarse k-mesh that avoids the points of high symmetry.", "Only the nearest neighbours are listed, so longer bonds may be left out.", "A shallow level's depth isn't the hybrid's own, since the model takes its mass and permittivity from the study in r²SCAN."], "caution": "Some of these results are doubtful; see the notes after them.", "structure": {"cell": {"a": 5.967, "b": 6.04, "c": 11.78}, "sites": [["Cd", "4c", 0, 0.25, 0.1157], ["Sn", "4c", 0, 0.25, 0.6237], ["As", "4a", 0.2479, 0, 0.25], ["P", "4b", 0.25, 0.5122, 0]], "relaxed_in": "r²SCAN+rVV10", "starting_structure": "a calculated one, made by putting other elements into a structure from the Materials Project or the Crystallography Open Database and relaxing it with the learned potential PET-OMat"}, "values": {"host_band_gap_eV": 0.75, "stable_charges": [0, -1], "transition_levels": [{"charges": "0/-1", "above_valence_band_eV": 0.03, "below_conduction_band_eV": 0.72, "kind": "shallow acceptor"}]}, "ground_state": {"method": "r²SCAN+rVV10", "program": "our DFT code", "energy_above_hull_meV_per_atom": 4, "magnetic_order": "none"}, "notes_on_the_results": {"notes": ["VASP then ran HSE06 on two of the defect's structures and on the perfect cell, with the atoms held. Those are the states that were stable in r²SCAN or might become so, and the hybrid hasn't tested any other charge. The valence-band top is the perfect cell's highest level, moved by r²SCAN's step from its k-point to the true top, and the gap of 0.7 eV is HSE06's by our DFT code. These values leave out spin–orbit coupling, which narrows the ground state's gap by 0.04 eV.", "As the Fermi level rises through the gap, the defect's charge goes from 0 to −1. (0/−1) is shallow: no deeper state of its hole was found, and a hydrogen-like model with a calculated band mass of 0.38 free-electron masses binds it by roughly 0.027 eV. No positive state was found to be stable in the gap.", "Counting from the valence-band top, the study from r²SCAN+rVV10's energies, in the same gap, has (0/−1) shallow, about 0.027 eV from the valence-band top by a hydrogen-like model.", "At a charge of −1, it has 2 P at 2.37 Å and 2 As at 2.45 Å, where Sn had 2 P at 2.53 Å and 2 As at 2.60 Å.", "In HSE06 some of the charge is in a band at a charge of 0, so that state is left out.", "These further numbers aren't settled. A state at a charge of 0 isn't counted, since some of the charge is in a band. If it is counted, then by HSE06's own states, at 0 and −1, (0/−1) lies 0.12 eV above the valence-band top. The energy of so spread a hole depends on the cell. At its one k-point, the perfect crystal's highest filled level lies 0.14 eV below the valence-band top, and the hole gains up to 0.10 eV by exchange with itself.", "Another form of this crystal is 2 meV per atom lower, so this one may be unstable to a distortion that this supercell can't hold.", "The remaining notes are on the crystal's structure and ground state.", "In r²SCAN+rVV10, a gap as narrow as this crystal's is often half the real one, or less."]}, "run_times": {"this_property": ["Our DFT code, r²SCAN single point, 2 runs (8 atoms): 11 s (48 k-points) and 15 s (200 k-points) on 4 vCPUs (AMD EPYC).", "Our DFT code, r²SCAN single point with band energies (8 atoms, 135 k-points, bands at 115 k-points): 12 s on 16 vCPUs (AMD EPYC).", "Our DFT code, r²SCAN single point with band energies, 2 runs (8 atoms, bands at 4 k-points): 9 s (5×5×5 k-mesh) and 16 s (135 k-points) on 4 vCPUs (AMD EPYC).", "Our DFT code, HSE06 single point (8 atoms, 75 k-points): 52 s on 16 vCPUs (AMD EPYC).", "Our DFT code, r²SCAN DFPT permittivity and Born charges with their ground state (8 atoms, 48 k-points): 4.8 min on 4 vCPUs (AMD EPYC).", "Our DFT code, r²SCAN DFPT Γ-point phonons with their ground state (8 atoms, 48 k-points): 12 min on 16 vCPUs (AMD EPYC).", "pydefect, finite-size charge corrections, 8 runs: 2 to 3 s each on 4 vCPUs (AMD EPYC), summing to 17 s.", "Its runs, timed or not, include those on the perfect crystal, and the semilocal search for the defect's structures."]}}